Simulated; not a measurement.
{"series": "Splitting the dimer of M(NMe2)5, in the gas", "what_changes": "the central atom, M", "about": "These values are gathered from the members' own records, and the series may have further members that aren't given here. A pair of members is compared in the methods that have both. The methods disagree on it if two put it in opposite orders, each by more than any stated margin, and it's otherwise too close to tell if one is within that margin. Signs are counted likewise. A percentage is null where the mean size is within the margin. Agreement between methods doesn't show that they're right.", "quantities": [{"quantity": "the reaction's enthalpy at 298 K, in kJ/mol", "methods_and_checks": ["Single points, in Gaussian bases, on PBE0-D3(BJ) structures, with shared vibrational and spin–orbit terms. CCSD(T) is in a triple-zeta basis, with MP2's correction to quadruple zeta. A member may never have been made. The check that follows covers only the members that are marked as within it. On 20 measured enthalpies of splitting dimers (halides of Li, Na, K, Al, Ga, In, Sn and Fe, and Al2Me6), ωB97M-V is off by a mean of 5 kJ/mol (3.1%), and passes the marks that were set beforehand."], "members": [{"member": "Nb(NMe2)5", "note": "The lowest dimer found is a loose pair, with no bonded bridge.", "ωB97M-V": 34.1, "PBE0-D3(BJ)": 28.4, "r²SCAN-D4": 26.2, "ωB97M(2)": 30.6}, {"member": "Ta(NMe2)5", "note": "The lowest dimer found is a loose pair, with no bonded bridge.", "ωB97M-V": 29.5, "PBE0-D3(BJ)": 27.2, "r²SCAN-D4": 23.3, "ωB97M(2)": 26.5}, {"member": "Mo(NMe2)5", "note": "The lowest dimer found is a loose pair, with no bonded bridge. In ωB97M-V the broken-symmetry singlet (a mixture of spins, with ⟨S²⟩ = 1.01 in ωB97M-V) of [Mo(NMe2)5]2 is only 0 kJ/mol higher, which is too little to be sure of its spin.", "ωB97M-V": 37.7, "PBE0-D3(BJ)": 32.2, "r²SCAN-D4": 24.9, "ωB97M(2)": 26.3}, {"member": "W(NMe2)5", "note": "The lowest dimer found is a loose pair, with no bonded bridge. In ωB97M-V, [W(NMe2)5]2 is a mixture of spins (⟨S²⟩ is 1.01, against 0.00 for a pure singlet), and its energy isn't corrected for that. In ωB97M-V the triplet of [W(NMe2)5]2 is only 0 kJ/mol higher, which is too little to be sure of its spin.", "ωB97M-V": 34.3, "PBE0-D3(BJ)": 34.4, "r²SCAN-D4": 30.0, "ωB97M(2)": 30.9}], "agreement": {"margin": 4.0, "all methods": {"on_each_member's_sign": {"agree": 4, "disagree": 0}, "on_each_pair's_order": {"agree": 1, "disagree": 0, "too_close_to_tell": 5}}, "PBE0-D3(BJ) against ωB97M-V": {"on_each_member's_sign": {"agree": 4, "disagree": 0}, "on_each_pair's_order": {"agree": 2, "disagree": 0, "too_close_to_tell": 4}, "mean_difference": -3.35, "mean_absolute_difference_as_percent_of_the_mean_size": 10.0, "mean_absolute_difference_in_changes_between_members_as_percent_of_their_mean_size": 83.1}, "r²SCAN-D4 against ωB97M-V": {"on_each_member's_sign": {"agree": 4, "disagree": 0}, "on_each_pair's_order": {"agree": 1, "disagree": 0, "too_close_to_tell": 5}, "mean_difference": -7.8, "mean_absolute_difference_as_percent_of_the_mean_size": 23.0, "mean_absolute_difference_in_changes_between_members_as_percent_of_their_mean_size": 109.7}, "ωB97M(2) against ωB97M-V": {"on_each_member's_sign": {"agree": 4, "disagree": 0}, "on_each_pair's_order": {"agree": 2, "disagree": 0, "too_close_to_tell": 4}, "mean_difference": -5.33, "mean_absolute_difference_as_percent_of_the_mean_size": 15.7, "mean_absolute_difference_in_changes_between_members_as_percent_of_their_mean_size": 102.0}}}]}